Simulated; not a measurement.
{"material": "amorphous SiO₂/largely crystalline HfO₂ with an oxide layer of 75% Lu and 25% Nb", "family": "dipole layers between amorphous silica and largely crystalline hafnia", "design": {"dopant": "Lu", "codopant": "Nb", "share": 25}, "added_cations_1e14_per_cm2": {"Lu": 5.44, "Nb": 1.81}, "method": "Learned potentials made this structure. NEP89 quenched the two films, and PET-MAD relaxed them, and then, with every mass set to 25 u, melted the middle of the stack at 5000 K, held it at 3200 K for 4.5 ps, cooled it to 1400 K in 9 ps and then to 100 K, and relaxed it. r²SCAN at 500 eV (PAW, Γ point, dipole correction) then relaxed it for up to 12 steps, towards 0.12 eV/Å. Atoms tagged 0 stayed where the potentials put them, and those tagged 2 moved as one body. The undoped stacks' and crystalline oxides' values were calculated beforehand in the DFT code, with the same PAW files. A threshold shift is the vacuum step of a blank, which is the same stack with a layer of HfO₂, less this stack's.", "check_against_measurements": "This method missed its check: for six elements, differences between mean shifts were 0.32 V off, where 0.25 was allowed and predicting no change gives 0.44. That supports a large change's direction, and not its size. The other quantities are unchecked. No measured shift was compared for Lu. No measured shift was compared for Nb.", "limits": "There is no silicon channel, gate metal or fixed charge, and the layer was put at the interface by hand. The potentials have no explicit long-range electrostatics. PET-MAD's energies favour large dipoles more than r²SCAN's do, so it probably exaggerates differences between layers. The slab's free faces can set its gap. The melt's height is fixed by an assumed volume for each oxide, which the added thickness mostly repeats.", "note": "This is one small glass. Its step scatters from glass to glass by 0.6 to 1.2 V, depending on the layer, so only the mean of many is a prediction. A state's shares are as the DFT code divides it among the atoms, and another division would give other shares.", "zero_of_the_shifts": "The blank only adds HfO₂ to HfO₂, which should shift nothing, yet its vacuum step lies 0.26 ± 0.05 V from that of the stack with no layer, for an unknown cause. So the zero of these shifts is unsure by about that much, and those from the blank were mostly more negative than the measured ones. This layer's mean shift is negative from the blank and positive from the stack with no layer, so the calculation doesn't show which way it moves a threshold.", "threshold_shift_of_all_cells_V": {"mean": -0.088, "standard_error": 0.078, "cells": 126, "mean_from_the_stack_with_no_layer": 0.186}, "r2SCAN": {"vacuum_step_hafnia_less_silica_eV": -0.19, "slab_gap_eV": 3.16, "highest_filled_state_shares": {"Si": 0.0, "O": 0.95, "Hf": 0.05, "Lu": 0.0, "Nb": 0.0}, "lowest_empty_state_shares": {"Si": 0.0, "O": 0.33, "Hf": 0.07, "Lu": 0.01, "Nb": 0.58}, "threshold_shift_V": -1.051, "largest_force_left_eV_per_angstrom": 0.068, "dopants": {"Lu": {"effective_coordination_number": 5.13, "oxygen_bond_angstrom": 2.198, "share_of_its_oxygens_on_Si": 0.46, "share_of_its_oxygens_on_Hf": 0.58}, "Nb": {"effective_coordination_number": 4.31, "oxygen_bond_angstrom": 1.887, "share_of_its_oxygens_on_Si": 0.12, "share_of_its_oxygens_on_Hf": 0.5}}, "Si_O_Si_bridges": 42, "oxygens_on_one_Si": 12, "O_O_bonds": 0}, "structure_from_the_learned_potentials": {"cell_angstrom": [10.5, 10.5, 29.0], "elements": "Si Si O O O O Si Si O Si Si Si O O Si O O O O O Si Si Si O Si Si O O Si Si O Si O O O O O Si Si O O O O O O O O O O O Si O Si O O O Si O O O Si O O O O O O O O Si Si O O O O O Hf Hf Hf O O O Hf O O O O O Hf O Hf O Hf O O O O Hf O O Hf O Hf Hf Hf O O Hf Hf O Hf O O O O O Hf O O O O O Hf Hf Hf O Hf O Hf O O O O O O Hf O O O O O Hf O Hf Lu Lu O Nb Lu Nb Lu O Lu O O O Lu O O O O O O O O O", "tags": "1110111010001000001010101001111100010000111001100100101001011110011001011121111112121222212121211222122211121122221211122121211222111122222211211111111111111111111111", "positions_angstrom": [[1.401, 0.697, 11.696], [8.25, 0.93, 9.133], [2.116, 6.242, 9.804], [2.651, 1.291, 7.118], [0.499, 10.051, 12.355], [8.914, 8.957, 13.532], [1.893, 7.177, 11.128], [8.625, 1.405, 6.009], [7.534, 7.149, 12.561], [2.862, 2.906, 7.049], [1.826, 6.92, 8.402], [10.411, 3.842, 5.959], [2.714, 6.668, 12.418], [6.499, 3.457, 7.282], [7.624, 4.631, 7.326], [4.256, 3.054, 6.128], [7.015, 5.874, 6.502], [8.949, 10.359, 5.586], [5.53, 8.891, 12.23], [7.37, 8.236, 5.461], [0.371, 3.625, 11.527], [3.783, 0.12, 7.156], [3.165, 3.587, 10.128], [3.461, 9.398, 6.125], [6.431, 7.799, 11.532], [7.291, 8.768, 8.667], [8.755, 1.414, 7.652], [9.472, 6.489, 14.188], [0.035, 5.28, 14.291], [8.024, 3.86, 10.125], [6.986, 4.309, 11.278], [5.564, 5.045, 11.514], [2.096, 7.242, 5.256], [6.136, 8.044, 7.777], [7.091, 1.838, 5.523], [5.244, 4.929, 13.096], [9.135, 4.276, 6.872], [0.604, 6.722, 5.743], [6.324, 7.329, 6.313], [3.176, 3.6, 8.507], [3.262, 3.31, 13.327], [0.572, 2.062, 11.897], [7.693, 2.318, 9.779], [7.843, 4.937, 8.89], [9.776, 2.42, 5.377], [7.464, 8.221, 10.235], [1.483, 8.528, 8.761], [1.421, 3.504, 6.542], [3.222, 7.095, 7.578], [0.22, 4.478, 12.895], [3.409, 7.758, 6.1], [8.639, 8.682, 7.708], [8.257, 7.53, 13.958], [4.869, 7.239, 5.592], [2.817, 8.603, 10.907], [10.0, 7.893, 5.478], [8.78, 8.806, 6.059], [1.726, 0.326, 10.146], [7.026, 10.352, 8.915], [5.591, 6.571, 10.974], [3.79, 1.999, 12.481], [7.165, 4.246, 15.387], [4.352, 4.543, 10.589], [5.224, 0.85, 6.932], [3.758, 9.966, 8.617], [10.333, 8.959, 16.427], [3.562, 2.19, 10.858], [0.204, 5.249, 5.122], [0.657, 6.54, 7.36], [2.49, 9.532, 9.551], [5.748, 2.313, 6.41], [9.276, 0.145, 10.084], [1.633, 2.587, 15.407], [1.503, 2.252, 20.209], [7.983, 2.46, 23.872], [0.469, 1.54, 17.61], [4.456, 0.184, 17.29], [10.432, 2.963, 19.171], [10.258, 6.432, 18.953], [2.785, 0.655, 12.641], [6.522, 7.944, 17.898], [2.733, 5.965, 23.866], [10.476, 10.169, 18.452], [10.424, 2.463, 23.815], [4.13, 6.825, 18.336], [7.985, 5.959, 23.867], [2.726, 9.464, 23.87], [10.378, 7.716, 21.858], [9.129, 7.712, 23.445], [6.202, 6.091, 20.223], [6.542, 9.46, 22.345], [4.003, 4.084, 18.849], [9.13, 0.709, 23.447], [4.133, 4.652, 15.743], [7.656, 4.207, 22.055], [4.468, 1.674, 15.922], [6.72, 9.447, 20.21], [3.876, 0.712, 23.445], [5.128, 0.71, 21.86], [7.658, 0.708, 22.059], [7.422, 0.661, 19.419], [5.129, 7.71, 21.858], [3.876, 7.713, 23.442], [3.879, 4.212, 23.447], [2.778, 0.49, 19.943], [9.534, 8.254, 18.926], [9.008, 6.324, 17.198], [1.293, 5.965, 22.339], [2.612, 5.54, 18.741], [1.369, 4.082, 17.982], [6.543, 5.959, 22.344], [7.657, 7.712, 22.057], [5.128, 4.211, 21.862], [10.38, 0.712, 21.859], [6.598, 4.753, 17.913], [10.425, 5.964, 23.812], [3.295, 5.33, 13.951], [1.211, 9.81, 20.102], [6.16, 0.733, 17.937], [2.406, 7.716, 22.051], [2.408, 0.715, 22.054], [6.629, 2.469, 20.138], [6.542, 2.458, 22.345], [8.36, 8.32, 17.153], [1.29, 9.465, 22.34], [8.941, 2.963, 17.383], [2.072, 8.381, 16.485], [10.421, 9.465, 23.814], [1.293, 2.464, 22.342], [2.731, 2.464, 23.871], [4.119, 8.826, 16.464], [1.365, 5.987, 20.166], [3.394, 1.504, 18.37], [1.975, 9.027, 14.612], [5.167, 9.46, 23.812], [9.13, 4.209, 23.442], [5.173, 2.46, 23.819], [5.175, 5.964, 23.818], [7.978, 9.461, 23.878], [2.407, 4.214, 22.055], [8.473, 10.21, 17.8], [5.766, 4.225, 19.68], [10.379, 4.21, 21.857], [5.404, 7.963, 19.619], [5.466, 3.129, 14.57], [9.448, 8.98, 11.337], [1.486, 5.746, 14.793], [8.139, 4.581, 16.89], [3.091, 3.04, 16.903], [10.432, 2.456, 15.977], [3.62, 8.667, 13.15], [9.368, 4.7, 19.255], [0.039, 9.903, 14.448], [9.649, 1.248, 14.901], [1.701, 3.997, 10.7], [9.386, 1.238, 19.546], [5.243, 6.919, 16.359], [5.266, 1.739, 13.006], [4.144, 7.092, 14.545], [4.139, 9.587, 19.356], [1.369, 6.808, 17.657], [9.87, 4.282, 15.419], [0.343, 7.454, 11.292], [7.371, 7.67, 15.329], [9.559, 3.922, 10.644], [1.945, 9.91, 17.645]]}, "structure_after_r2SCAN": {"cell_angstrom": [10.5, 10.5, 29.0], "elements": "Si Si O O O O Si Si O Si Si Si O O Si O O O O O Si Si Si O Si Si O O Si Si O Si O O O O O Si Si O O O O O O O O O O O Si O Si O O O Si O O O Si O O O O O O O O Si Si O O O O O Hf Hf Hf O O O Hf O O O O O Hf O Hf O Hf O O O O Hf O O Hf O Hf Hf Hf O O Hf Hf O Hf O O O O O Hf O O O O O Hf Hf Hf O Hf O Hf O O O O O O Hf O O O O O Hf O Hf Lu Lu O Nb Lu Nb Lu O Lu O O O Lu O O O O O O O O O", "tags": "1110111010001000001010101001111100010000111001100100101001011110011001011121111112121222212121211222122211121122221211122121211222111122222211211111111111111111111111", "positions_angstrom": [[1.449, 0.704, 11.69], [8.258, 0.926, 9.133], [2.117, 6.221, 9.788], [2.651, 1.291, 7.118], [0.567, 10.032, 12.323], [8.971, 8.939, 13.5], [1.945, 7.144, 11.127], [8.625, 1.405, 6.009], [7.614, 7.094, 12.513], [2.862, 2.906, 7.049], [1.826, 6.92, 8.402], [10.411, 3.842, 5.959], [2.802, 6.612, 12.377], [6.499, 3.457, 7.282], [7.624, 4.631, 7.326], [4.256, 3.054, 6.128], [7.015, 5.874, 6.502], [8.949, 10.359, 5.586], [5.644, 8.884, 12.219], [7.37, 8.236, 5.461], [0.43, 3.622, 11.507], [3.783, 0.12, 7.156], [3.226, 3.568, 10.118], [3.461, 9.398, 6.125], [6.509, 7.772, 11.51], [7.291, 8.768, 8.667], [8.755, 1.414, 7.652], [9.585, 6.483, 14.128], [0.163, 5.296, 14.261], [8.069, 3.861, 10.121], [7.037, 4.31, 11.274], [5.615, 5.044, 11.49], [2.096, 7.242, 5.256], [6.136, 8.044, 7.777], [7.091, 1.838, 5.523], [5.326, 4.931, 13.072], [9.135, 4.276, 6.872], [0.604, 6.722, 5.743], [6.324, 7.329, 6.313], [3.176, 3.6, 8.507], [3.34, 3.319, 13.203], [0.6, 2.057, 11.873], [7.724, 2.322, 9.779], [7.843, 4.937, 8.89], [9.776, 2.42, 5.377], [7.511, 8.204, 10.21], [1.482, 8.527, 8.762], [1.421, 3.504, 6.542], [3.222, 7.095, 7.578], [0.363, 4.502, 12.861], [3.409, 7.758, 6.1], [8.639, 8.682, 7.708], [8.349, 7.493, 13.9], [4.869, 7.239, 5.592], [2.862, 8.574, 10.883], [10.0, 7.893, 5.478], [8.78, 8.806, 6.059], [1.76, 0.327, 10.137], [7.026, 10.352, 8.915], [5.634, 6.572, 10.946], [3.881, 1.989, 12.413], [7.36, 4.232, 15.334], [4.405, 4.542, 10.564], [5.224, 0.85, 6.932], [3.758, 9.966, 8.617], [10.531, 8.881, 16.39], [3.663, 2.158, 10.785], [0.204, 5.249, 5.122], [0.657, 6.54, 7.36], [2.5, 9.522, 9.552], [5.748, 2.313, 6.41], [9.304, 0.146, 10.055], [1.904, 2.741, 15.354], [1.707, 2.137, 20.111], [8.193, 2.329, 23.768], [0.735, 1.476, 17.512], [4.664, 0.112, 17.191], [10.642, 2.886, 19.099], [10.422, 6.402, 18.948], [2.844, 0.681, 12.606], [6.707, 7.825, 17.818], [2.943, 5.833, 23.762], [10.685, 10.094, 18.35], [10.635, 2.332, 23.711], [4.287, 6.778, 18.208], [8.195, 5.827, 23.763], [2.936, 9.332, 23.765], [10.588, 7.584, 21.754], [9.339, 7.58, 23.341], [6.385, 5.971, 20.121], [6.752, 9.328, 22.24], [4.188, 4.049, 18.773], [9.34, 0.578, 23.343], [4.316, 4.616, 15.687], [7.866, 4.075, 21.951], [4.697, 1.655, 15.862], [6.927, 9.324, 20.108], [4.087, 0.58, 23.341], [5.339, 0.579, 21.756], [7.868, 0.576, 21.955], [7.634, 0.55, 19.333], [5.339, 7.578, 21.754], [4.087, 7.581, 23.338], [4.089, 4.081, 23.342], [3.0, 0.374, 19.857], [9.683, 8.218, 18.877], [9.191, 6.272, 17.158], [1.503, 5.833, 22.235], [2.773, 5.499, 18.64], [1.571, 4.007, 17.907], [6.753, 5.827, 22.24], [7.867, 7.58, 21.953], [5.339, 4.079, 21.758], [10.59, 0.58, 21.755], [6.824, 4.593, 17.865], [10.636, 5.832, 23.708], [3.366, 5.266, 13.94], [1.425, 9.693, 19.987], [6.37, 0.586, 17.854], [2.617, 7.584, 21.946], [2.618, 0.583, 21.949], [6.83, 2.342, 20.036], [6.752, 2.326, 22.241], [8.528, 8.253, 17.103], [1.5, 9.333, 22.236], [9.19, 2.887, 17.298], [2.292, 8.295, 16.412], [10.631, 9.333, 23.71], [1.504, 2.332, 22.238], [2.942, 2.332, 23.766], [4.334, 8.776, 16.336], [1.566, 5.89, 20.092], [3.651, 1.42, 18.32], [2.126, 8.987, 14.554], [5.378, 9.328, 23.708], [9.34, 4.077, 23.338], [5.384, 2.328, 23.714], [5.385, 5.832, 23.714], [8.188, 9.329, 23.773], [2.618, 4.082, 21.951], [8.673, 10.147, 17.682], [5.948, 4.106, 19.61], [10.59, 4.078, 21.752], [5.596, 7.86, 19.526], [5.642, 3.13, 14.509], [9.507, 8.982, 11.313], [1.591, 5.824, 14.768], [8.369, 4.515, 16.842], [3.348, 2.989, 16.913], [10.723, 2.45, 15.917], [3.718, 8.59, 13.113], [9.572, 4.636, 19.157], [0.171, 9.8, 14.43], [10.015, 1.242, 14.783], [1.759, 3.959, 10.674], [9.605, 1.149, 19.431], [5.431, 6.824, 16.256], [5.36, 1.746, 12.93], [4.237, 7.026, 14.494], [4.344, 9.478, 19.257], [1.512, 6.777, 17.626], [10.05, 4.265, 15.371], [0.403, 7.439, 11.327], [7.482, 7.598, 15.274], [9.606, 3.934, 10.641], [2.174, 9.841, 17.542]]}, "run_times": ["melt and quench of 2 cells with the learned potential PET-MAD, 64 runs (166 atoms): 3,004 to 6,030 s each on 4 vCPUs (AMD EPYC).", "r²SCAN relaxation, 127 runs (166 atoms): 113 to 1,209 s each on 16 vCPUs (AMD EPYC, Intel Xeon).", "HSE06 single point, 4 runs (166 atoms): 428 to 587 s each on 16 vCPUs (AMD EPYC)."]}